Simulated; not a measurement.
{"formula": "CaZrSi6O15·2H2O", "space_group": "C2/m", "property": "elastic stiffness", "method": {"name": "r²SCAN, from the stresses under small strains with the atoms relaxed, at 0 K", "program": "dft", "known_error": "In our tests of r²SCAN on semiconductors and insulators without moments, the bulk modulus was typically 6% from the measured one (167 crystals), and the shear modulus 4%, mostly too high (57)."}, "notes": ["The remaining notes are on the crystal's structure and ground state.", "The gap in r²SCAN is typically 20 to 30% too narrow, by our tests."], "caution": "Some of these results are doubtful; see the notes after them.", "values": {"bulk_modulus_GPa": null, "shear_modulus_GPa": null, "young_modulus_GPa": null, "poisson_ratio": null, "elastically_stable": null, "elastic_constants_GPa": null, "density_g_per_cm3": 2.56}, "structure": {"cell": {"a": 14.052, "b": 14.197, "c": 7.913, "beta": 108.89}, "sites": [["Ca", "4i", 0.251, 0, 0.9629], ["Zr", "4e", 0.25, 0.25, 0], ["H", "8j", 0.0367, 0.0541, 0.7745], ["H", "8j", 0.0363, 0.4455, 0.8167], ["Si", "8j", 0.0037, 0.2552, 0.301], ["Si", "8j", 0.1671, 0.1106, 0.2819], ["Si", "8j", 0.1834, 0.386, 0.3304], ["O", "4h", 0, 0.2385, 0.5], ["O", "4i", 0.0807, 0, 0.789], ["O", "4i", 0.1416, 0, 0.2906], ["O", "4i", 0.321, 0, 0.6929], ["O", "4i", 0.4209, 0, 0.1413], ["O", "8j", 0.0609, 0.1641, 0.252], ["O", "8j", 0.0692, 0.3507, 0.2997], ["O", "8j", 0.1042, 0.2667, 0.8421], ["O", "8j", 0.2111, 0.129, 0.1217], ["O", "8j", 0.2265, 0.3496, 0.1781], ["O", "8j", 0.2469, 0.1425, 0.4711]], "relaxed_in": "r²SCAN", "starting_structure": "a calculated one from the Materials Project"}, "ground_state": {"method": "r²SCAN", "program": "dft", "energy_above_hull_meV_per_atom": 8, "magnetic_order": "none"}, "notes_on_the_results": {"notes": ["A strain of about 1% moves atoms by up to 0.15 Å, too far for the stresses to be taken as linear in it, so there are no reliable elastic constants. The crystal is very soft along that motion, or unstable. Atoms of the site O2, counting that element's sites in the structure's order, move furthest, one of them roughly along c, under the strain ε₃ = −1% (x along a and y in the plane of a and b).", "A linear fit to the stresses all the same gives, in GPa, C₁₁ = 139, C₁₂ = 15.0, C₁₃ = 44.7, C₂₂ = 107, C₂₃ = −4.8, C₃₃ = 104, C₄₄ = 42.8, C₅₅ = 52.9, C₆₆ = 37.5, C₁₅ = 10.0, C₂₅ = −7.9, C₃₅ = −12.9, C₄₆ = −11.0 (atoms relaxed under strains of about 1%, x along a and y in the plane of a and b). Hill's mean of those gives a bulk modulus of 48.6 GPa and a shear modulus of 43.7 GPa. These numbers may be far off, and don't count as results.", "The remaining notes are on the crystal's structure and ground state.", "The crystal's relaxation moved far from the starting structure."]}, "run_times": {"this_property": ["r²SCAN relaxation in a fixed cell for the elastic constants, 8 runs (58 atoms, 24 k-points): from 40 s (6 steps) to 99 s (8 steps) on 16 vCPUs (Intel Xeon), summing to 9.5 min."]}}